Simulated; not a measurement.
{"formula": "ZrRhIr2", "space_group": "P4/mmm", "property": "electric field gradients and quadrupole couplings", "method": {"name": "r²SCAN", "program": "dft", "known_error": "These runs use's own PAW data, which differ from the ground state's."}, "notes": ["The gradients are for atoms at rest. Vzz is the tensor's principal value of largest size. A coupling is the size of eQVzz/h, for the isotope's tabulated quadrupole moment Q (Stone, IAEA, INDC(NDS)-0833, 2021).", "Spin–orbit coupling is left out, which can move the gradients at and beside Ir. In our tests it moved some heavy elements' by next to nothing, and Bi's in Bi₂Se₃ by over half."], "caution": "Some of these results are doubtful; see the notes after them.", "structure": {"cell": {"a": 3.937, "c": 3.965}, "sites": [["Zr", "1a", 0, 0, 0], ["Rh", "1c", 0.5, 0.5, 0], ["Ir", "2e", 0, 0.5, 0.5]], "relaxed_in": "r²SCAN", "starting_structure": "a calculated one from the Alexandria database"}, "values": {"sites": {"Zr": {"Vzz_1e21_V_per_m2": -1.74, "asymmetry": 0.0, "isotope": "91Zr", "quadrupole_coupling_size_MHz": 7.41, "highest_NQR_line_MHz": 2.22}, "Rh": {"Vzz_1e21_V_per_m2": -2.73, "asymmetry": 0.0}, "Ir": {"Vzz_1e21_V_per_m2": -6.77, "asymmetry": 0.47, "Vzz_axis": "at right angles to c", "isotope": "191Ir", "quadrupole_coupling_size_MHz": 134, "highest_NQR_line_MHz": 69.2}}}, "ground_state": {"method": "r²SCAN", "program": "dft", "energy_above_hull_meV_per_atom": 0, "magnetic_order": "none"}, "notes_on_the_results": {"notes": ["By Löwdin's projections in the DFT code, Ir's d orbitals hold 7.94 electrons, and dxy + dx²−y² − (dxz + dyz)/2 − dz² is +0.08, with z along the axis of Vzz. These counts move charge from anions to cations, so they compare only between sites with like neighbours, and to about 0.03 electron. A positive imbalance makes Vzz more positive, but uneven p orbitals, which aren't counted, often outweigh it.", "The gradient at Ir is less sure than the known error says.", "At Zr and Rh, a coarser mesh of k-points may change the gradient by up to a quarter, or by 0.04 × 10²¹ V/m² where it is small."]}, "run_times": {"this_property": ["r²SCAN single point with electric field gradients (4 atoms, 15,680 k-points): 44 s on 4 vCPUs (Intel Xeon).", "r²SCAN single point with electric field gradients on a coarser k-mesh as a check (4 atoms, 6,300 k-points): 29 s on 4 vCPUs (Intel Xeon).", "r²SCAN single point (4 atoms, 3,528 k-points): 19 s on 4 vCPUs (AMD EPYC).", "Together these used 6.1 vCPU-minutes."]}}